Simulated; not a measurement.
{"formula": "HgIBr3", "space_group": "C2/m", "property": "plasma frequency and Fermi velocity", "method": {"name": "r²SCAN+rVV10", "program": "The DFT code and BoltzTraP2 26.3.1", "known_error": "In our tests on 28 metals, its plasma frequencies missed the measured ones by 13% in the median and were mostly too high, most of all in the magnets Fe and FeSn, at 1.7 and 2.6 times the measured."}, "notes": ["The remaining notes are on the crystal's structure and ground state.", "The ground state's two gaps alone don't show whether spin–orbit coupling has inverted the bands."], "caution": "Some of these results are doubtful; see the notes after them.", "values": {"plasma_frequency_eV": null, "rms_fermi_velocity_1e5_m_per_s": null, "resistivity_times_mean_free_path_1e-16_ohm_m2": null}, "structure": {"cell": {"a": 15.092, "b": 5.179, "c": 12.082, "beta": 126.51}, "sites": [["Hg", "4i", 0.1302, 0, 0.4797], ["I", "4i", 0.3639, 0, 0.9949], ["Br", "4i", 0.07, 0, 0.6963], ["Br", "4i", 0.1505, 0, 0.0819], ["Br", "4i", 0.333, 0, 0.6506]], "relaxed_in": "r²SCAN+rVV10", "starting_structure": "a calculated one from the Alexandria database"}, "ground_state": {"method": "r²SCAN+rVV10", "program": "dft", "energy_above_hull_meV_per_atom": 100, "magnetic_order": "none"}, "notes_on_the_results": {"notes": ["The sums over the Fermi surface are at 300 K, without spin–orbit coupling. The plasma frequency is Drude's, unscreened. All electrons are taken to have one mean free path λ, which isn't calculated. Correlations that make electrons heavier are left out. The figures below failed a check, so they are only a guide, and aren't given as values.", "The plasma frequency is 2.29 eV along b, 0.08 at 10° from a and 0.05 at 10° from the normal to the ab plane, with a root mean square of 1.32. The root-mean-square velocity is 5.68 × 10⁵ m/s. On their own k-mesh, these sums have 0.079 states per eV and atom at the Fermi level.", "The resistivity times λ is 62.4 × 10⁻¹⁶ Ω m² along b, 18000 at 7° from a and 47000 at 7° from the normal to the ab plane, with a harmonic mean of 186. A product of over 999 isn't given as a value, since it is only rough, and the k-mesh's noise can make it far too low.", "These figures aren't settled: between the two densest k-meshes that were used, the lowest, the middle and the highest plasma frequency differ by 0.00, 0.00 and 0.18 eV, and their root mean square by 8%.", "A plasma frequency under 0.2 eV may be mostly the k-mesh's noise.", "These figures fail our check of the slopes at some points, where the interpolated ones are about 14% too shallow.", "The remaining notes are on the crystal's structure and ground state.", "The crystal's relaxation moved far from the starting structure.", "The ground state's bands, in r²SCAN+rVV10, touch or overlap only slightly, and that functional can close a real gap."]}, "run_times": {"this_property": ["r²SCAN+rVV10 single point with band energies, 18 runs (10 atoms, 144 k-points): from 16 s (bands at 58 k-points) to 2.2 min (bands at 1,602 k-points) on 16 vCPUs, summing to 20 min.", "BoltzTraP2, band interpolation and Boltzmann transport, 4 runs (10 atoms, 4 bands): from 2 s (58 irreducible k-points) to 5 s (1,079 irreducible k-points) on 4 vCPUs (Intel Xeon), summing to 12 s.", "BoltzTraP2, band interpolation and Boltzmann transport, 2 runs (10 atoms, 4 bands): 32 s (3,328 irreducible k-points) and 4.5 min (9,616 irreducible k-points) on 32 vCPUs (AMD EPYC).", "Together these used 8.0 vCPU-hours."]}}